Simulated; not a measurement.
{"reaction": "Mg(acnac)2 → Mg(acnac) + acnac", "what": "Loss of acnac from bis(4-methylamino-3-penten-2-onato)magnesium as a radical, in the gas", "ligands": {"acnac": "4-methylamino-3-penten-2-onato"}, "about": "Each species is calculated as one uncharged molecule in vacuum, in its lowest form found, whatever its form in a real solid, liquid or vapour. Molecules are chosen to fill series, and some have never been made.", "series": ["Loss of acnac from M(acnac)2 as a radical, in the gas", "Loss of X from MgX2 as a radical, in the gas"], "method": {"program": "The DFT code, in Gaussian basis sets, with all electrons and scalar relativity (X2C).", "structures": "Shapes, conformers and spins were searched with the learned potential OrbMol-v2. The lowest few of each spin were then relaxed in PBE0-D3(BJ), which also gave the harmonic vibrations. That used x2c-TZVPPall on C and H, and the energies' basis on other atoms.", "energies": "Single points on those structures, each with a search for lower electronic states, in x2c-TZVPPall (quadruple zeta from K on) with added diffuse functions, and with no counterpoise correction. Open shells are unrestricted, and so is a singlet where that lowers it. Each species has the spin that is lowest in ωB97M-V, which is the main method. ωB97M(2) is a double hybrid.", "CCSD(T)": "On restricted Hartree–Fock orbitals, in x2c-TZVPPall, plus MP2's change on going to x2c-QZVPPall with added diffuse functions. Hf to Hg instead have cc-pwCVTZ-PP and cc-pwCVQZ-PP, with core potentials. The valence is correlated, with any shells just under it, and the rest is frozen. It isn't extrapolated to a complete basis.", "thermal_terms": "An ideal gas at 1 bar, of rigid rotors with PBE0-D3(BJ)'s unscaled harmonic vibrations. The entropy of modes under about 100 cm⁻¹ is damped by Grimme's formula. Only one conformer counts, so entropies and free energies of floppy molecules are rough. All the methods share these terms, and the spin–orbit shift.", "charges_and_bond_orders": "Intrinsic charges and spin populations come from the DFT code's own form of intrinsic atomic orbitals, and bond orders are Wiberg–Mayer indices in similar orbitals.", "spin_orbit_coupling": "Only degenerate radicals' first-order lowering is counted, from their PBE0 orbitals, or for a free atom from the DFT code's built-in PBE atom."}, "check_against_measurements": "This reaction counts as unchecked, as the check had too few cases like it. On 36 measured main-group bond enthalpies (nearly all to H, halogens or alkyls, and none of them to Ga or In), ωB97M-V is off by a mean of 10 kJ/mol (3.1%), and passes the marks that were set beforehand.", "check_of_the_search": "Of 139 random reactions that were searched again, with 2.5 times the effort and other random starts, 0 of 263 species and 2 of 32 saddles came out over 4 kJ/mol lower. The largest fall in a barrier was 41 kJ/mol (13%). The reaction enthalpies moved by a mean of 0.1 kJ/mol (0.04%). That leaves out 1 whose repeat hadn't ended.", "products_less_reactants": {"enthalpy_at_298_K_kJ_per_mol": {"ωB97M-V": 500.3, "PBE0-D3(BJ)": 474.6, "r²SCAN-D4": 474.6, "ωB97M(2)": 485.8, "CCSD(T)": 494.7}, "agreement": "The 5 values agree on its sign. They span 26 kJ/mol, or 5% of ωB97M-V's.", "its_parts_kJ_per_mol": {"ωB97M-V electronic energy": 511.8, "spin–orbit shift": 0.0, "PBE0-D3(BJ) zero-point energy": -12.3, "heating to 298 K": 0.9}, "PBE0-D3(BJ)_entropy_at_298_K_J_per_mol_K": 211, "ωB97M-V_Gibbs_energy_at_1_bar_kJ_per_mol": {"298 K": 437, "500 K": 393, "700 K": 349}, "D3(BJ)_dispersion's_part_of_PBE0's_value_kJ_per_mol": 18.4}, "the_broken_bond_in_PBE0-D3(BJ)": {"ligand": "acnac", "binds": "by 2 of its 2 possible donor atoms", "distances_Å": {"Mg–N": 2.045, "Mg–O": 1.925}, "sum_of_those_bonds'_orders": 0.34, "ligand's_intrinsic_charge_e": -0.81, "ligand's_Bader_charge_e": -0.87, "electronic_energy_to_part_the_unrelaxed_fragments_kJ_per_mol": 537, "their_relaxation_afterwards_kJ_per_mol": {"the rest": 0, "the ligand": -52}}, "ceilings_on_the_rate": {"method": "A rough ceiling, as no path was searched: the equilibrium constant, times the rate at which the two products would rejoin if every collision of hard spheres 5 Å across did so, and at most kT/h. A barrier to rejoining, a change of spin or the need to line up makes the real rate lower, perhaps by powers of ten. It's the forward rate alone, in the high-pressure limit, so a small molecule at a reactor's pressure can be far slower, and a surface far faster. The rates aren't checked against measurements, and an error of 10 kJ/mol changes one 8-fold at 300 °C. The methods share their entropies, whose error can be tenfold too, and isn't in the spread.", "200 °C": {"log10_of_the_rate_per_s": {"ωB97M-V": -34.4, "PBE0-D3(BJ)": -31.5, "r²SCAN-D4": -31.5, "ωB97M(2)": -32.8, "CCSD(T)": -33.7}, "spread_across_methods_in_powers_of_ten": 2.8, "in_ωB97M-V": {"set_by": "the products' parting", "ΔH_kJ_per_mol": 499, "log10_of_the_prefactor_of_exp(−ΔH/RT)_per_s": 20.7}}, "300 °C": {"log10_of_the_rate_per_s": {"ωB97M-V": -24.7, "PBE0-D3(BJ)": -22.4, "r²SCAN-D4": -22.4, "ωB97M(2)": -23.4, "CCSD(T)": -24.2}, "spread_across_methods_in_powers_of_ten": 2.3, "in_ωB97M-V": {"set_by": "the products' parting", "ΔH_kJ_per_mol": 498, "log10_of_the_prefactor_of_exp(−ΔH/RT)_per_s": 20.6}}, "400 °C": {"log10_of_the_rate_per_s": {"ωB97M-V": -18.0, "PBE0-D3(BJ)": -16.0, "r²SCAN-D4": -16.0, "ωB97M(2)": -16.8, "CCSD(T)": -17.5}, "spread_across_methods_in_powers_of_ten": 2.0, "in_ωB97M-V": {"set_by": "the products' parting", "ΔH_kJ_per_mol": 497, "log10_of_the_prefactor_of_exp(−ΔH/RT)_per_s": 20.6}}}, "species": [{"species": "Mg(acnac)2", "name": "bis(4-methylamino-3-penten-2-onato)magnesium", "formula": "C12H20MgN2O2", "spin": "singlet", "starts_relaxed": {"by the learned potential": 32, "by DFT, until clearly higher": 1}, "in_PBE0-D3(BJ)": {"bonds_to_the_centre": [{"ligand": "acnac", "count": 2, "binds": "by 2 of its 2 possible donor atoms", "distances_Å": {"Mg–N": 2.045, "Mg–O": 1.925}, "sum_of_those_bonds'_orders": 0.34, "ligand's_intrinsic_charge_e": -0.81}], "angles_degrees": {"N–Mg–N": [113], "N–Mg–O": [93, 115], "O–Mg–O": [128]}, "centre's_charge_e": {"intrinsic": 1.63, "Bader": 1.74}, "dipole_moment_D": 2.77, "highest_filled_level_eV": -5.82, "orbital_gap_eV": 5.01, "zero_point_energy_kJ_per_mol": 806.4, "entropy_at_298_K_J_per_mol_K": 611, "strongest_harmonic_infrared_bands_[cm⁻¹,km/mol]": [[1437, 220], [1463, 218], [1539, 482], [1573, 1199], [1645, 692]], "atoms_Å": "Mg 0.000 0.000 0.000; C -3.788 -0.510 -2.139; C -2.434 -0.026 -1.704; N -1.839 -0.583 -0.679; C -2.503 -1.666 0.015; C -1.873 1.037 -2.458; C -0.640 1.645 -2.269; C -0.224 2.751 -3.195; O 0.202 1.350 -1.357; H -4.511 -0.421 -1.326; H -3.749 -1.568 -2.411; H -4.154 0.053 -2.994; H -3.461 -1.361 0.451; H -1.868 -2.012 0.831; H -2.695 -2.527 -0.636; H -2.471 1.405 -3.279; H 0.711 2.471 -3.686; H -0.975 2.975 -3.950; H -0.018 3.650 -2.610; C 0.525 0.672 4.296; C 0.613 0.112 2.904; N -0.035 0.691 1.925; C -0.825 1.871 2.206; C 1.421 -1.043 2.741; C 1.678 -1.732 1.565; C 2.587 -2.926 1.603; O 1.206 -1.442 0.416; H 0.888 1.702 4.320; H -0.513 0.696 4.638; H 1.108 0.082 4.998; H -1.629 1.677 2.925; H -1.289 2.221 1.283; H -0.222 2.696 2.600; H 1.899 -1.419 3.635; H 2.957 -3.143 2.603; H 3.433 -2.753 0.934; H 2.051 -3.797 1.218"}}, {"species": "Mg(acnac)", "name": "(4-methylamino-3-penten-2-onato)magnesium", "formula": "C6H10MgNO", "spin": "doublet", "⟨S²⟩_in_ωB97M-V": 0.75, "starts_relaxed": {"by the learned potential": 24, "by DFT, until clearly higher": 1}, "in_PBE0-D3(BJ)": {"bonds_to_the_centre": [{"ligand": "acnac", "count": 1, "binds": "by 2 of its 2 possible donor atoms", "distances_Å": {"Mg–N": 2.059, "Mg–O": 1.925}, "sum_of_those_bonds'_orders": 0.31, "ligand's_intrinsic_charge_e": -0.9}], "angles_degrees": {"N–Mg–O": [93]}, "centre's_charge_e": {"intrinsic": 0.9, "Bader": 0.93}, "centre's_intrinsic_spin_population": 0.87, "dipole_moment_D": 3.26, "highest_filled_level_eV": -4.18, "orbital_gap_eV": 2.94, "zero_point_energy_kJ_per_mol": 403.0, "entropy_at_298_K_J_per_mol_K": 418, "strongest_harmonic_infrared_bands_[cm⁻¹,km/mol]": [[1432, 109], [1460, 100], [1524, 157], [1575, 497], [1639, 344]], "atoms_Å": "Mg 0.000 0.000 0.000; C 4.375 -0.284 0.262; C 2.979 0.140 -0.094; N 1.952 -0.499 0.420; C 2.205 -1.604 1.323; C 2.867 1.234 -0.986; C 1.702 1.812 -1.466; C 1.794 2.972 -2.412; O 0.517 1.439 -1.170; H 5.115 0.335 -0.238; H 4.537 -0.218 1.340; H 4.546 -1.326 -0.019; H 2.759 -1.297 2.217; H 2.767 -2.415 0.847; H 1.252 -2.019 1.655; H 3.796 1.663 -1.330; H 2.822 3.255 -2.633; H 1.267 3.827 -1.982; H 1.281 2.717 -3.342"}}, {"species": "acnac", "name": "the neutral radical of the 4-methylamino-3-penten-2-onato ligand", "formula": "C6H10NO", "smiles": "C[N]C(C)=CC(C)=O", "spin": "doublet", "⟨S²⟩_in_ωB97M-V": 0.788}], "run_times": ["search over shapes, conformers and spins, with the learned potential OrbMol-v2, 3 runs (18 to 37 atoms): 53 to 372 s each on 4 vCPUs (AMD EPYC, Intel Xeon).", "PBE0-D3(BJ) relaxations and vibrations, in the DFT code (37 atoms): 352 s on 16 vCPUs (AMD EPYC).", "single points in four functionals, with PBE0's charges and bond orders, in the DFT code (37 atoms): 349 s on 16 vCPUs (AMD EPYC).", "PBE0-D3(BJ) relaxations and vibrations, in the DFT code, 2 runs (18 to 19 atoms): 93 to 263 s each on 8 vCPUs (AMD EPYC).", "single points in four functionals, with PBE0's charges and bond orders, in the DFT code, 2 runs (18 to 19 atoms): 47 to 140 s each on 8 vCPUs (AMD EPYC).", "CCSD(T) in a triple-zeta basis, and MP2 in a quadruple-zeta one, in the DFT code (37 atoms): 104 s on one H200.", "CCSD(T) in a triple-zeta basis, and MP2 in a quadruple-zeta one, in the DFT code, in which at least one calculation stopped for want of memory, 2 runs (18 to 19 atoms): 170 to 349 s each on 16 vCPUs (AMD EPYC).", "CCSD(T) in a triple-zeta basis, and MP2 in a quadruple-zeta one, in the DFT code, 2 runs (18 to 19 atoms): 730 to 1,473 s each on 32 vCPUs (AMD EPYC).", "PBE0-D3(BJ) single points of the two unrelaxed fragments, in the DFT code (19 atoms): 16 s on 16 vCPUs (AMD EPYC)."]}